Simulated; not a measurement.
{"formula": "La3Ni4Ge2", "space_group": "C2/m", "property": "Bader charges", "method": {"name": "r²SCAN, with Bader's analysis of the density", "program": "our DFT code", "known_error": "In our tests on over 100 crystals, our DFT code's and VASP's mean charges of an element differed by 0.01 e in the median, and by about 0.3 e at most, in perchlorates, where our DFT code's match a calculation with all the electrons."}, "notes": ["Sites are numbered by element in the order of the structure's list, and are given only where an element's atoms differ by 0.05 e or more.", "A Bader charge is not an oxidation state: in a salt it's usually smaller, and in an alloy it also counts how the atoms share the space.", "Our own script averages the atoms' charges, and gives any maximum of the density on a bond between two like atoms of a non-metal or metalloid to those atoms.", "Electrons between the atoms, as in an electride, count as an atom's unless the density has a maximum there."], "values": {"mean_charges_e": {"La": 1.48, "Ni": -0.67, "Ge": -0.87}, "charges_of_unlike_sites_e": {"Ni1": -0.65, "Ni2": -0.7}, "mean_basin_volumes_Å3": {"La": 22.2, "Ni": 18.3, "Ge": 22.6}}, "structure": {"cell": {"a": 11.1, "b": 4.087, "c": 8.294, "beta": 100.84}, "sites": [["La", "2a", 0, 0, 0], ["La", "4i", 0.3364, 0, 0.3288], ["Ni", "4i", 0.0542, 0, 0.3897], ["Ni", "4i", 0.2766, 0, 0.941], ["Ge", "4i", 0.3873, 0, 0.7181]], "relaxed_in": "r²SCAN", "starting_structure": "a calculated one from the Alexandria database"}, "ground_state": {"method": "r²SCAN", "program": "our DFT code", "energy_above_hull_meV_per_atom": 64, "magnetic_order": "none"}, "run_times": {"this_property": ["Our DFT code, r²SCAN single point with Bader charges (9 atoms, 480 k-points): 21 s on 16 vCPUs (AMD EPYC)."]}}